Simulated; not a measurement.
{"formula": "CsSrPuCl6", "space_group": "P-31c", "property": "relaxed structure and formation energy", "method": {"name": "r²SCAN+rVV10", "program": "dft", "known_error": "On compounds of Pa to Cm in our tests, with or without rVV10, it missed over 50 measured formation enthalpies by 0.07 to 0.08 eV per atom and 147 volumes by 2.2% on average."}, "notes": ["A learned potential took the relaxation's first steps, and DFT finished it. No distortion of lower symmetry was looked for, except any that an order of spins or orbitals brings, so the crystal may be unstable against one.", "The values with spin–orbit coupling rest on a further run, with no atom moved and the spins started along c. All the others leave it out. With Pa to Cm we haven't tested the coupling's effect on the formation energy against measurement, and it can differ much between functionals and between programs.", "The hull is built from a list of measured and predicted phases of these elements, in the same method. Most of those were relaxed by a learned potential and then loosely by DFT, which in a few left the potential's cell as it was.", "In our tests the cohesive energies of Th to Cm missed by up to 1 eV per atom.", "The density takes Pu's mass number as 244.", "Our list of phases has no other structure of this formula, so none was compared.", "A partly filled 5f shell has several states in r²SCAN, and a calculation can end in one that is up to 0.1 eV per atom above the lowest, with another gap and another ranking of the magnetic orders.", "The moments on plutonium are the spins alone, without the orbital moment, which opposes the spin and is usually as large or larger. The real moments on plutonium, and their order, may be quite different, or they may vanish. With five 5f electrons plutonium's real moment is about 1 μB at most, and with six it is zero, so a larger spin here doesn't mean a larger real moment.", "Plutonium has no stable isotope, so this crystal is radioactive.", "With spin–orbit coupling a gap in r²SCAN+rVV10 is usually too narrow, so it needn't be nearer the real one than the gap without.", "r²SCAN+rVV10 can choose the wrong magnetic order, or give one to a crystal that really has none."], "caution": "Some of these results are doubtful; see the notes after them.", "structure": {"cell": {"a": 7.478, "c": 13.837}, "sites": [["Cs", "2b", 0, 0, 0], ["Sr", "2c", "1/3", "2/3", 0.25], ["Pu", "2d", "2/3", "1/3", 0.25], ["Cl", "12i", 0.0154, 0.3891, 0.6376]], "relaxed_in": "r²SCAN+rVV10", "before_relaxation": {"source": "a calculated one from the Alexandria database", "space_group": "P-31c", "cell": {"a": 7.536, "c": 14.784}, "sites": [["Cs", "2b", 0, 0, 0], ["Sr", "2c", "1/3", "2/3", 0.25], ["Pu", "2d", "2/3", "1/3", 0.25], ["Cl", "12i", 0.0174, 0.3843, 0.646]]}}, "values": {"formation_energy_eV_per_atom": -2.566, "energy_above_hull_meV_per_atom": 67, "cohesive_energy_eV_per_atom": 4.15, "band_gap_eV": 1.13, "gap_is_direct": true, "least_direct_gap_eV": 1.13, "density_g_per_cm3": 3.36, "volume_Å3_per_atom": 37.23, "magnetic_order": "ferromagnetic", "kind_of_order_is_decided_in_this_method": false, "net_moment_μB_per_formula_unit": 5.0, "formation_energy_with_spin_orbit_eV_per_atom": -2.554, "band_gap_with_spin_orbit_eV": 0.97, "dimensions_of_bonding": 3, "is_polar": false, "nearest_neighbours_Å": {"Pu–Cl": 2.73, "Sr–Cl": 2.88, "Cs–Cl": 3.43}, "neighbours": {"Cs": "6 Cl at 3.43 Å [CsCl₆ octahedron]", "Sr": "6 Cl at 2.88 Å [SrCl₆ octahedron, angles 77 to 98°]", "Pu": "6 Cl at 2.73 Å [PuCl₆ octahedron, angles 82 to 98°]", "Cl": "1 Pu at 2.73 Å, 1 Sr at 2.88 Å and 1 Cs at 3.43 Å"}, "lowest_mixture_of_other_formulas": [{"formula": "CsSr2Cl5", "space_group": "P2_1/c", "share_of_atoms": 0.444, "formation_energy_eV_per_atom": -2.806, "structure_is_by_analogy": true}, {"formula": "PuCl3", "space_group": "P6_3/m", "share_of_atoms": 0.37, "formation_energy_eV_per_atom": -2.514, "structure_is_from": "the Materials Project"}, {"formula": "Cs3PuCl6", "space_group": "C2/c", "share_of_atoms": 0.185, "formation_energy_eV_per_atom": -2.456, "structure_is_by_analogy": true}], "energy_above_that_mixture_meV_per_atom": 67}, "notes_on_the_results": {"notes": ["Through its 6 Cl, Sr shares edges with 3 Pu. Through its 6 Cl, Pu shares edges with 3 Sr. That count leaves out Cs.", "The formation energy is relative to bcc Cs, fcc Sr (ferromagnetic in r²SCAN+rVV10, unlike the real metal; the moments lower that metal by about 8 meV per Sr atom), distorted δ-Pu (not its usual form, antiferromagnetic in r²SCAN+rVV10, unlike the real metal) and Cl₂ molecules.", "The magnetic order is undecided, since the lowest states are too close to rank with confidence. The spins lie 7.5 Å or more apart and hardly couple, so they would be paramagnetic at all but the lowest temperatures.", "A distortion to a lower symmetry strains the crystal by up to 0.5% and shifts atoms by up to 0.05 Å, which is averaged out in the structure that is given.", "The band gap is direct, at M. Both edges of the gap belong to the majority spin. The valence bands are as high at L, to within 0.01 eV. r²SCAN puts the filled 5f levels of plutonium too high and the empty ones too low, so the real gap may be much wider than r²SCAN's, as it was by 1.5 to 2 eV in our tests of three dioxides."]}, "run_times": {"relaxation_and_ground_state": ["The learned potential PET-OMat, first guess at the structure, which DFT may not use (18 atoms): 13 s on 4 vCPUs (AMD EPYC).", "r²SCAN+rVV10 single point (18 atoms, 18 k-points, spin-polarised): 2.0 min on 4 vCPUs (Intel Xeon).", "r²SCAN+rVV10 single point, 18 runs (spin-polarised): from 22 s (18 atoms, 32 k-points, light settings) to 3.1 min (18 atoms, 60 k-points) on 16 vCPUs, summing to 22 min.", "r²SCAN+rVV10 relaxation, 5 runs (spin-polarised): from 65 s (18 atoms, 75 k-points, 2 steps) to 7.8 min (36 atoms, 45 k-points, 2 steps) on 16 vCPUs, summing to 22 min.", "r²SCAN+rVV10 relaxation (36 atoms, 9 k-points, spin-polarised, 8 steps): 22 min on 32 vCPUs (Intel Xeon).", "r²SCAN+rVV10 relaxation, with its SCF unconverged (36 atoms, 9 k-points, spin-polarised): 5.0 min on 16 vCPUs (AMD EPYC).", "r²SCAN+rVV10 single point with band energies, 3 runs (18 atoms, spin-polarised): from 86 s (12 k-points, bands at 11 k-points) to 2.2 min (60 k-points, bands at 20 k-points) on 16 vCPUs, summing to 5.7 min.", "r²SCAN+rVV10+SOC single point with band energies, 2 runs (18 atoms, 12 k-points): 5.5 min (bands at 11 k-points) and 20 min (with a search for the band edges over many further k-points) on 16 vCPUs (AMD EPYC).", "Together these used 33 vCPU-hours."]}}